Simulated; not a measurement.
{"formula": "Cs2KPa2O7", "space_group": "I4/mmm", "property": "electric field gradients and quadrupole couplings", "method": {"name": "r²SCAN", "program": "dft", "known_error": "In our tests on 74 crystals, none a known magnet or with a U, 83 quadrupole couplings lay typically 10% from the measured ones, but small ones can be far off, and in four salts with nearly degenerate d orbitals Fe's Mössbauer splittings were mostly 1.6 to 3 times too large."}, "notes": ["The gradients are for atoms at rest. Vzz is the tensor's principal value of largest size. A coupling is the size of eQVzz/h, for the isotope's tabulated quadrupole moment Q (Stone, IAEA, INDC(NDS)-0833, 2021). A site's number counts its element's sites in the structure's order.", "Spin–orbit coupling is left out, which can move the gradients at and beside Pa. In our tests it moved some heavy elements' by next to nothing, and Bi's in Bi₂Se₃ by over half.", "The gradients are those of the magnetic state, whose order, uneven filling of the orbitals or slight distortion can give a site a gradient or an asymmetry that the structure's symmetry forbids. Where it makes a site's atoms differ, the largest is given. An NQR line leaves out the hyperfine field of that order, which would split it.", "The remaining notes are on the crystal's structure and ground state.", "Few compounds of Pa have been made, so a missing competing phase is likelier than usual.", "Without a U, r²SCAN can turn an insulating oxide or halide with moments into a metal.", "r²SCAN can give a metal moments that are too large, or that the real one lacks, and can choose the wrong order."], "caution": "Some of these results are doubtful; see the notes after them.", "values": {"sites": {"Cs": {"Vzz_1e21_V_per_m2": 1.76, "asymmetry": 0.0, "isotope": "133Cs", "quadrupole_coupling_size_MHz": 0.146, "highest_NQR_line_MHz": 0.031}, "K": {"Vzz_1e21_V_per_m2": -0.26, "asymmetry": 0.0, "Vzz_axis": "along c", "isotope": "39K", "quadrupole_coupling_size_MHz": 0.379, "highest_NQR_line_MHz": 0.19}, "Pa": {"Vzz_1e21_V_per_m2": null}, "O1": {"Vzz_1e21_V_per_m2": 5.36, "asymmetry": 0.0, "isotope": "17O", "quadrupole_coupling_size_MHz": 3.32, "highest_NQR_line_MHz": 0.996}, "O2": {"Vzz_1e21_V_per_m2": 3.52, "asymmetry": 0.0, "isotope": "17O", "quadrupole_coupling_size_MHz": 2.18, "highest_NQR_line_MHz": 0.653}, "O3": {"Vzz_1e21_V_per_m2": 0.72, "asymmetry": 0.96, "isotope": "17O", "quadrupole_coupling_size_MHz": 0.447, "highest_NQR_line_MHz": 0.119}}}, "structure": {"cell": {"a": 4.404, "c": 23.776}, "sites": [["Cs", "4e", 0, 0, 0.1919], ["K", "2a", 0, 0, 0], ["Pa", "4e", 0, 0, 0.4089], ["O", "2b", 0, 0, 0.5], ["O", "4e", 0, 0, 0.324], ["O", "8g", 0, 0.5, 0.0888]], "relaxed_in": "r²SCAN", "starting_structure": "a calculated one from the Alexandria database"}, "ground_state": {"method": "r²SCAN", "program": "dft", "energy_above_hull_meV_per_atom": 34, "magnetic_order": "ferromagnetic", "kind_of_order_is_decided_in_this_method": false}, "notes_on_the_results": {"notes": ["In 10²¹ V/m², Vzz comes out as +37.8 (asymmetry 0.00) at Pa. That isn't given as a value, since the f shell may be partly filled, and this calculation can't be relied on for which of its orbitals are filled.", "At Cs, O1, O2 and O3, a coarser mesh of k-points may change the gradient by up to a quarter, or by 0.04 × 10²¹ V/m² where it is small.", "Where the asymmetry is near 1, Vzz's sign and axis say little.", "The remaining notes are on the crystal's structure and ground state.", "The magnetic order is undecided, since no order with opposed spins was tried.", "The ground state's Fermi level lies about 0.5 eV below a gap of about 3.2 eV, with 1 hole between them for every 12 atoms.", "The moments vanish in a run with spin–orbit coupling, so the magnetic order that is given may exist only without it."]}, "run_times": {"this_property": ["r²SCAN single point with electric field gradients, 2 runs (12 atoms, spin-polarised): 46 s (512 k-points) and 83 s (800 k-points) on 16 vCPUs."]}}